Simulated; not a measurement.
{"reaction": "[Ba(C₄H₄O₆)(H₂O)₆] ⇌ [Ba(C₄H₄O₆)(OH)(H₂O)₅]⁻ + H⁺", "what": "Loss of a proton from Ba(II) with 1 × L-tartrate, at a net charge of 0", "ligand": {"name": "L-tartrate", "as_a_neutral_molecule": "C₄H₆O₆", "SMILES_without_its_movable_protons,_and_with_its_donors_numbered": "[O-:2]C(=[O:3])[C@H]([O-:1])[C@@H]([O-:6])C([O-:4])=[O:5]"}, "about": "An equilibrium in water at 25 °C and infinite dilution, of the sort that decides what wet etches, cleans and polishes dissolve and keep in solution. A complex here has one central atom, and is given in its lowest form found, with whatever number of bound waters that has. Ions and ligands are crossed to fill series, so many of these species would really precipitate, polymerise or react further, or form too slowly to be seen, and none of that is considered.", "series": ["Loss of a proton from M(II) with 1 × L-tartrate, at a net charge of 0", "Loss of a proton from Ba(II) with 1 × L, at a net charge of 0", "Loss of a proton from Ba(II) with n × L-tartrate, at a net charge of +2 − 2n", "Loss of a proton from Ba(II) with 1 × L-tartrate, at a net charge of q"], "method": {"solvent": "There are two models of the water, both inside a continuum. The fuller one gives each solute 12 explicit outer waters, beyond any that are bound to its centre. The other has no outer waters. The continuum has no hydrogen bonds, and hydrates small or highly charged ions too weakly, so without outer waters a reaction that neutralises charge is often too favourable by many powers of ten.", "structures": "The learned potential OrbMol-v2, with a cheap continuum and corrections from DFT, searched the number of bound waters, the donors, the protons' places, the shape and the conformation. The lowest forms were then relaxed in B3LYP-D4 by PySCF, in C-PCM water with SMD's radii, with def2-SVP on H to F, def2-TZVP on heavier atoms (less the main groups' f functions), and diffuse functions on N, chalcogens and halogens. They were ranked by their free energy in ωB97M-V, the main method, less 8 kJ/mol for each bound water, which is our estimate of its gain from outer waters. The lowest was given outer waters, as were any close second and any likely form with one or two more bound waters, which may last only among outer ones. The lowest of those was then taken, by that method and the potential's vibrations, or by DFT's own where those were in doubt. It's used in every method. The model with no outer waters uses the form from which that cluster was begun, which needn't be its own lowest. Except under its clusters, a species is described below as it is with no outer waters.", "outer_waters": "The learned potential searched about 250 arrangements of the outer waters on that form, and B3LYP-D4 relaxed the whole of the likeliest cluster in which the solute keeps its protons and ligands. Its vibrations are from one-sided differences of DFT's forces, less the potential's estimate of their anharmonic error. A solute X has the chemical potential of X(H₂O)₁₂, less that of (H₂O)₁₂ at a twelfth of the liquid's concentration. One minimum so stands for the liquid's many arrangements. Bound waters may come off as it relaxes, which leaves more than 12 outer ones, and those further ones are subtracted at water's own chemical potential. The solute's conformation isn't searched again among the waters, so it may keep an inner hydrogen bond that they would really open. A free ligand, or an ion with only water's ligands, usually has the mean of two or three independent searches. Any CCSD(T) value with outer waters is ωB97M-V's, plus what CCSD(T) changes in the reaction without them, in which each proton is for this counted as H₃O⁺ less H₂O. There is none if a species has another form among the waters.", "free_energies": "All methods share the terms for nuclear motion: a rigid rotor with B3LYP-D4's unscaled harmonic vibrations, from differences of its forces, with Grimme's free-rotor entropy for modes under about 100 cm⁻¹. Small imaginary wavenumbers, which waters' nearly free turns often give, count as real. The terms include the spin's multiplicity and the symmetry number, which for a complex and its clusters is that of its donors on the nearest ideal polyhedron, halved if it's chiral and its ligand isn't. A linear complex has the whole molecule's, if that is larger. Other forms, conformers and orbital degeneracy aren't counted. Solutes are at 1 mol/L, and water is the pure liquid.", "energies": "Final energies are single points by PySCF, in the def2-TZVPD basis with density fitting, in SMD's continuum of water at 25 °C, with SMD18's radii for Br and I and at least 2 Å for each metal. Elements past Kr have def2's scalar-relativistic core potentials, and there is no other relativity, no spin–orbit coupling and no counterpoise correction. The second continuum is C-PCM, with 1.2 times the van der Waals radii (1.32 Å for H, and at least 2.4 Å for metals) and no surface tensions. The values in a vacuum are on the same structures. There most ions with two or more negative charges don't bind their last electrons, which only the basis holds in. Ba's radius in SMD is set to 2.68 Å, from Mantina and colleagues (doi:10.1021/jp8111556), in place of PySCF's default of 2.49 Å.", "water": "With outer waters, a water molecule's chemical potential is the step from (H₂O)₁₂ to (H₂O)₁₃, by the means of about 16 searches of each. Without them, it's that of one molecule in the continuum, at 55.34 mol/L.", "protons": "With outer waters, the proton's chemical potential is calculated, as the step from (H₂O)₁₂ to H⁺(H₂O)₁₂. Without them it isn't calculated: its hydration free energy is −1112.5 kJ/mol, which Tissandier and colleagues derived from measurements (as given by Kelly, Cramer and Truhlar, J. Phys. Chem. B 111, 408).", "properties": "Charges, spins and Wiberg's bond orders are of ωB97M-V's orbitals in SMD, in intrinsic atomic orbitals that are built on the free atoms' Hartree–Fock orbitals. The frontier levels are that calculation's too, where the lowest empty one is often a diffuse state, and the dipole is about the centre of mass.", "tests": "Of 464 species that were searched again with twice the starts, 13 came out over 14 kJ/mol lower with outer waters, which is 2.5 powers of ten in a constant, and 13 as much higher. The largest fall was 25 kJ/mol. Of 925 searches of outer waters on ions that had several, 1 ended over 25 kJ/mol above their middle one, or the lower of two. Such a stray is left out, but wouldn't be noticed in a complex with a ligand, which nearly always has only one. In 189 reactions with no outer waters, ωB97M-V/def2-QZVPPD was 2.9 kJ/mol from the main method on average (4.2% of their free energies' mean size). In 189 reactions with no outer waters, ωB97M-V by Psi4 was 0.9 kJ/mol from the main method on average (1.3% of their free energies' mean size).", "runs": "The runs below include those on rival forms, whose warnings needn't apply to the forms that are used."}, "results": [{"model": "with 12 outer waters", "equation": "[Ba(C₄H₄O₆)(H₂O)₆] ⇌ [Ba(C₄H₄O₆)(OH)(H₂O)₅]⁻ + H⁺", "known_error": "Against 183 pKa values of complexes and oxoacids that were measured, or follow from measured constants, ωB97M-V's values with 12 outer waters were 1.6 powers of ten off on average (26% of their mean size), with a mean error of −0.3. The other methods' average misses were: PBE0-D3(BJ) 2.2, r²SCAN-D4 2.6, CCSD(T) 2.1 (on 81). Between like-charged cases that differ only in the ion or the ligand, the 1548 changes were off by 55% of their measured mean size, and 90% of the 1221 of a power of ten or more had the right sign. Within one oxidation state, the 563 changes were off by 80% of their measured mean size, and 85% of the 362 of a power of ten or more had the right sign. The check of ωB97M-V, whose marks were 2 powers of ten, 50% and 85%, was missed. For the 50 with this case's charges, the mean error was −1.0, with a standard deviation of 2.2. For the 4 with this ion, the mean error was −0.5. For the 9 with this ligand, the mean error was −1.7, with a standard deviation of 3.1.", "scatter": "Independent searches of one solute's outer waters scatter by about 6 kJ/mol, which here is a standard deviation of about 1.4 in the value.", "pKa": {"ωB97M-V": 17.7, "PBE0-D3(BJ)": 16.0, "r²SCAN-D4": 15.4}, "agreement": "The 3 methods agree in sign, and span 2.3, or 13% of ωB97M-V's value. They share the structures and the model of the water, whose errors aren't in that spread."}, {"model": "with no outer waters", "equation": "[Ba(C₄H₄O₆)(H₂O)₆] ⇌ [Ba(C₄H₄O₆)(OH)(H₂O)₅]⁻ + H⁺", "known_error": "Against 184 pKa values of complexes and oxoacids that were measured, or follow from measured constants, ωB97M-V's values with no outer waters were 3.7 powers of ten off on average (61% of their mean size), with a mean error of −1.6. The other methods' average misses were: PBE0-D3(BJ) 3.7, r²SCAN-D4 3.6, LC-ωPBE-D3(BJ) 3.8, CCSD(T) 4.3 (on 98). Between like-charged cases that differ only in the ion or the ligand, the 1583 changes were off by 91% of their measured mean size, and 87% of the 1256 of a power of ten or more had the right sign. Within one oxidation state, the 564 changes were off by 118% of their measured mean size, and 85% of the 363 of a power of ten or more had the right sign. The check of ωB97M-V, whose marks were 2 powers of ten, 50% and 85%, was missed. For the 51 with this case's charges, the mean error was −1.4, with a standard deviation of 3.9. For the 4 with this ion, the mean error was −2.1. For the 9 with this ligand, the mean error was −3.4, with a standard deviation of 1.5.", "pKa": {"ωB97M-V": 16.3, "PBE0-D3(BJ)": 17.8, "r²SCAN-D4": 16.0, "LC-ωPBE-D3(BJ)": 19.5}, "agreement": "The 4 methods agree in sign, and span 3.5, or 21% of ωB97M-V's value. They share the structures and the model of the water, whose errors aren't in that spread.", "in_another_continuum": {"ωB97M-V in C-PCM": 15.4}}], "free_energy's_parts_kJ_per_mol": {"ωB97M-V energy in a vacuum": 1236.4, "ωB97M-V SMD solvation": 6.7, "the protons' cited hydration": -1112.5, "B3LYP-D4 nuclear motion, with spin and symmetry": -37.2, "total with no outer waters": 93.3, "ωB97M-V change to the model with outer waters": 8.0, "total with 12 outer waters": 101.3}, "species": [{"species": "[Ba(C₄H₄O₆)(H₂O)₆]", "spin": "singlet", "coordination_number": 9, "shape": "distorted tricapped trigonal prismatic", "bonds_to_the_centre": [{"donor": "carboxyl O of C₄H₄O₆", "B3LYP-D4_lengths_Å": [2.77], "ωB97M-V_bond_orders": [0.05]}, {"donor": "alcohol OH of C₄H₄O₆", "B3LYP-D4_lengths_Å": [2.822, 2.94], "ωB97M-V_bond_orders": [0.03, 0.03]}, {"donor": "H₂O", "B3LYP-D4_lengths_Å": [2.817, 2.827, 2.827, 2.832, 2.882, 2.911], "ωB97M-V_bond_orders": [0.04, 0.04, 0.04, 0.04, 0.03, 0.03]}], "ωB97M-V_charges_e": {"Ba": 1.82, "C₄H₄O₆": -1.86, "H₂O, on average": 0.01}, "the_ligands'_movable_protons_are_on": {"alcohol O, bound to the centre": 2}, "most_positive_proton": {"on": "O", "ωB97M-V_charge_e": 0.422, "B3LYP-D4_bond_length_Å": 0.97}, "ωB97M-V_levels_eV": {"highest filled": -9.67, "lowest empty": 0.321}, "ωB97M-V_dipole_D": 30.81, "ωB97M-V_SMD_solvation_energy_kJ_per_mol": -353.0, "B3LYP-D4_zero_point_energy_kJ_per_mol": 604.5, "symmetry_number": 1, "searched": {"relaxations by the learned potential": 264, "constitutions ranked by DFT": 32, "forms that DFT began to relax": 9}, "other_forms": [{"form": "[Ba(C₄H₄O₆)(H₂O)₅]", "spin": "singlet", "shape": "dodecahedral", "donors": {"alcohol OH of C₄H₄O₆": 2, "carboxyl O of C₄H₄O₆": 1, "H₂O": 5}, "the_ligands'_movable_protons_are_on": {"alcohol O, bound to the centre": 2}, "free_energy_above_it_with_no_outer_waters_kJ_per_mol": {"ωB97M-V": -2.4, "PBE0-D3(BJ)": -3.9, "r²SCAN-D4": -0.4, "LC-ωPBE-D3(BJ)": -6.1}}, {"form": "[Ba(C₄H₄O₆)(H₂O)₇]", "spin": "singlet", "shape": "bicapped square antiprismatic", "donors": {"alcohol OH of C₄H₄O₆": 2, "carboxyl O of C₄H₄O₆": 1, "H₂O": 7}, "the_ligands'_movable_protons_are_on": {"alcohol O, bound to the centre": 2}, "free_energy_above_it_with_no_outer_waters_kJ_per_mol": {"ωB97M-V": 19.0, "PBE0-D3(BJ)": 19.6, "r²SCAN-D4": 16.4, "LC-ωPBE-D3(BJ)": 24.8}}], "B3LYP-D4_harmonic_wavenumbers_cm⁻¹": "41i 14 21 33 42 44 46 53 54 59 63 67 77 82 87 104 106 122 130 136 144 149 150 153 157 162 171 175 183 193 203 211 213 223 235 257 275 288 291 305 314 326 338 344 362 453 474 492 532 566 615 640 709 762 797 850 901 908 980 1070 1110 1185 1222 1273 1324 1358 1372 1412 1444 1566 1574 1575 1576 1577 1596 1610 1626 3047 3108 3388 3636 3652 3766 3767 3768 3769 3777 3818 3828 3845 3845 3847 3850", "B3LYP-D4_atoms_Å": "Ba 0.000 0.000 0.000; O -0.464 -0.864 -2.590; C 0.331 -1.699 -3.108; O 0.531 -1.867 -4.333; C 1.177 -2.563 -2.144; O 0.511 -2.631 -0.883; C 2.573 -1.936 -1.999; O 2.433 -0.594 -1.541; C 3.484 -2.748 -1.047; O 3.952 -2.122 -0.050; O 3.700 -3.944 -1.340; H 1.287 -3.567 -2.578; H 3.054 -1.950 -2.993; O 1.865 2.090 0.383; O -2.773 -0.538 0.122; O -1.042 1.759 1.961; O -1.109 2.134 -1.467; O 2.137 -1.017 1.695; O -0.479 -1.871 2.139; H 0.881 -3.354 -0.354; H 3.161 -0.457 -0.905; H 2.813 1.916 0.275; H 1.727 2.960 -0.021; H -3.345 -0.380 -0.645; H -3.068 -1.392 0.475; H -1.865 1.570 2.436; H -0.491 2.239 2.599; H -1.035 2.188 -2.433; H -1.186 3.054 -1.171; H 2.613 -0.444 2.315; H 2.834 -1.419 1.120; H 0.471 -1.837 2.368; H -0.949 -1.674 2.963", "forms_compared_with_outer_waters": {"about": "Each is from its own search, and as DFT left it. Their free energies are by ωB97M-V and B3LYP-D4's vibrations, since the learned potential's were in doubt here.", "forms": [{"form": "[Ba(C₄H₄O₆)(H₂O)₆]", "spin": "singlet", "shape": "capped square antiprismatic", "donors": {"carboxyl O of C₄H₄O₆": 1, "alcohol OH of C₄H₄O₆": 2, "H₂O": 6}, "the_ligands'_movable_protons_are_on": {"alcohol O, bound to the centre": 2}, "free_energy_kJ_per_mol": 0}, {"form": "[Ba(C₄H₄O₆)(H₂O)₆]", "spin": "singlet", "shape": "tricapped trigonal prismatic", "donors": {"alcohol OH of C₄H₄O₆": 2, "carboxyl O of C₄H₄O₆": 1, "H₂O": 6}, "the_ligands'_movable_protons_are_on": {"alcohol O, bound to the centre": 2}, "free_energy_kJ_per_mol": 2}]}, "its_clusters_with_outer_waters": [{"hydrogen_bonds_given_to_the_outer_waters": 10, "hydrogen_bonds_taken_from_them": 10, "ωB97M-V_charge_on_them_e": -0.02, "B3LYP-D4_bonds_to_the_centre_Å": {"alcohol OH of C₄H₄O₆": [2.798, 2.831], "carboxyl O of C₄H₄O₆": [2.852], "H₂O": [2.824, 2.856, 2.865, 2.893, 2.898, 2.927]}, "ωB97M-V_chemical_potential_less_that_with_no_outer_waters_kJ_per_mol": -12.7}], "the_first_cluster's_B3LYP-D4_atoms_Å": "Ba 0.000 0.000 0.000; O -0.521 -1.236 -2.517; C 0.493 -1.707 -3.128; O 0.603 -1.831 -4.363; C 1.702 -2.112 -2.254; O 1.271 -2.316 -0.922; C 2.759 -0.988 -2.333; O 2.138 0.193 -1.846; C 4.027 -1.394 -1.554; O 4.261 -0.832 -0.431; O 4.738 -2.278 -2.070; H 2.140 -3.029 -2.675; H 3.051 -0.866 -3.388; O 1.555 2.279 0.773; O -2.896 -0.419 -0.073; O -1.326 1.485 2.099; O -1.091 2.006 -1.662; O 2.385 -0.547 1.554; O -0.820 -2.083 1.773; H 1.887 -2.917 -0.424; H 2.721 0.958 -1.959; H 2.486 2.211 0.452; H 1.239 3.180 0.528; H -3.399 0.285 -0.510; H -2.995 -1.219 -0.656; H -1.965 0.882 2.533; H -0.632 1.710 2.762; H -1.673 1.598 -2.347; H -1.640 2.601 -1.110; H 2.674 0.233 2.052; H 3.064 -0.672 0.846; H -0.078 -2.364 2.358; H -1.547 -1.757 2.341; O -2.779 -2.605 -1.668; H -1.978 -2.233 -2.098; H -2.421 -3.256 -1.018; O -1.623 -4.213 0.251; H -1.343 -3.481 0.855; H -2.235 -4.752 0.773; O -3.045 -0.634 2.641; H -3.898 -0.785 3.075; H -3.224 -0.605 1.669; O 2.744 -3.971 0.612; H 2.302 -3.738 1.456; H 3.667 -3.652 0.747; O -2.288 0.493 -3.612; H -1.672 -0.227 -3.314; H -3.177 0.152 -3.433; O 5.269 -2.850 1.109; H 5.250 -2.572 2.037; H 5.030 -2.040 0.593; O 1.059 3.591 -2.459; H 1.032 4.152 -1.662; H 0.315 2.969 -2.295; O 4.115 1.912 -0.169; H 4.850 2.205 0.389; H 4.218 0.934 -0.248; O -2.038 3.546 0.454; H -2.865 3.993 0.688; H -1.895 2.845 1.139; O 0.424 4.709 0.116; H -0.511 4.431 0.273; H 0.581 5.465 0.700; O 1.020 2.037 3.435; H 1.139 2.883 3.892; H 1.352 2.188 2.514; O 1.575 -2.765 2.870; H 1.865 -2.849 3.791; H 1.977 -1.927 2.525"}, {"species": "[Ba(C₄H₄O₆)(OH)(H₂O)₅]⁻", "spin": "singlet", "coordination_number": 8, "shape": "distorted dodecahedral", "bonds_to_the_centre": [{"donor": "carboxyl O of C₄H₄O₆", "B3LYP-D4_lengths_Å": [2.749, 2.889], "ωB97M-V_bond_orders": [0.05, 0.04]}, {"donor": "OH", "B3LYP-D4_lengths_Å": [2.635], "ωB97M-V_bond_orders": [0.06]}, {"donor": "H₂O", "B3LYP-D4_lengths_Å": [2.81, 2.827, 2.843, 2.921, 3.006], "ωB97M-V_bond_orders": [0.04, 0.04, 0.04, 0.03, "under 0.03"]}], "ωB97M-V_charges_e": {"Ba": 1.83, "C₄H₄O₆": -1.73, "H₂O, on average": -0.05, "OH": -0.82}, "the_ligands'_movable_protons_are_on": {"alcohol O": 2}, "most_positive_proton": {"on": "O", "ωB97M-V_charge_e": 0.423, "B3LYP-D4_bond_length_Å": 0.97}, "ωB97M-V_levels_eV": {"highest filled": -9.503, "lowest empty": 0.436}, "ωB97M-V_dipole_D": 14.64, "ωB97M-V_SMD_solvation_energy_kJ_per_mol": -346.4, "B3LYP-D4_zero_point_energy_kJ_per_mol": 576.5, "symmetry_number": 1, "searched": {"relaxations by the learned potential": 264, "constitutions ranked by DFT": 32, "forms that DFT began to relax": 9}, "other_forms": [{"form": "[Ba(C₄H₄O₆)(OH)(H₂O)₄]⁻", "spin": "singlet", "shape": "capped trigonal prismatic", "donors": {"carboxyl O of C₄H₄O₆": 2, "H₂O": 4, "OH": 1}, "the_ligands'_movable_protons_are_on": {"alcohol O": 2}, "free_energy_above_it_with_no_outer_waters_kJ_per_mol": {"ωB97M-V": 2.0, "PBE0-D3(BJ)": 1.4, "r²SCAN-D4": 4.6, "LC-ωPBE-D3(BJ)": -1.3}}, {"form": "[Ba(C₄H₄O₆)(OH)(H₂O)₆]⁻", "spin": "singlet", "shape": "tricapped trigonal prismatic", "donors": {"alcohol OH of C₄H₄O₆": 2, "H₂O": 6, "OH": 1}, "the_ligands'_movable_protons_are_on": {"alcohol O, bound to the centre": 2}, "free_energy_above_it_with_no_outer_waters_kJ_per_mol": {"ωB97M-V": 24.6, "PBE0-D3(BJ)": 24.5, "r²SCAN-D4": 23.5, "LC-ωPBE-D3(BJ)": 25.0}}], "B3LYP-D4_harmonic_wavenumbers_cm⁻¹": "16 27 29 34 40 44 54 59 72 78 81 85 98 109 111 114 126 131 157 161 166 180 183 190 198 200 217 223 225 242 256 260 269 290 294 317 325 332 335 380 396 407 448 457 510 540 564 686 702 709 744 770 789 806 935 951 1049 1079 1084 1087 1213 1220 1255 1337 1371 1375 1445 1462 1566 1573 1575 1590 1594 1603 1621 2684 3088 3100 3319 3397 3476 3687 3695 3768 3818 3820 3821 3822 3825 3847", "B3LYP-D4_atoms_Å": "Ba 0.000 0.000 0.000; O -0.181 -0.136 2.880; C 0.731 0.348 3.609; O 1.016 1.569 3.714; C 1.592 -0.639 4.414; O 2.053 -0.039 5.613; C 2.805 -1.166 3.594; O 3.436 -2.220 4.301; C 2.396 -1.620 2.183; O 2.314 -0.737 1.288; O 2.143 -2.846 2.033; H 0.973 -1.506 4.689; H 3.527 -0.340 3.501; O -2.200 1.130 1.554; O 0.927 2.446 1.112; O -2.388 -1.174 -0.901; O 0.306 -2.811 0.021; O -0.934 2.129 -1.906; O 1.054 0.574 -2.345; H 2.191 0.905 5.413; H 3.044 -3.046 3.963; H -2.268 2.094 1.620; H -1.603 0.861 2.289; H 0.917 2.302 2.089; H 0.403 3.248 0.965; H -3.198 -0.656 -1.031; H -2.434 -1.878 -1.567; H -0.429 -3.407 0.227; H 0.989 -2.975 0.722; H -1.666 1.926 -2.506; H -0.128 1.611 -2.263; H 1.882 0.949 -2.674", "forms_compared_with_outer_waters": {"about": "Each is from its own search, and as DFT left it. Their free energies are by ωB97M-V and the learned potential's vibrations, and are unsure by about 10 kJ/mol. ", "forms": [{"form": "[Ba(C₄H₄O₆)(OH)(H₂O)₅]⁻", "spin": "singlet", "shape": "dodecahedral", "donors": {"carboxyl O of C₄H₄O₆": 2, "H₂O": 5, "OH": 1}, "the_ligands'_movable_protons_are_on": {"alcohol O": 2}, "free_energy_kJ_per_mol": 0}, {"form": "[Ba(C₄H₄O₆)(OH)(H₂O)₆]⁻", "spin": "singlet", "shape": "capped square antiprismatic", "donors": {"carboxyl O of C₄H₄O₆": 2, "H₂O": 6, "OH": 1}, "the_ligands'_movable_protons_are_on": {"alcohol O": 2}, "free_energy_kJ_per_mol": 24}]}, "its_clusters_with_outer_waters": [{"hydrogen_bonds_given_to_the_outer_waters": 7, "hydrogen_bonds_taken_from_them": 10, "ωB97M-V_charge_on_them_e": -0.3, "B3LYP-D4_bonds_to_the_centre_Å": {"carboxyl O of C₄H₄O₆": [2.806, 2.818], "OH": [2.699], "H₂O": [2.819, 2.833, 2.849, 2.896, 3.036]}, "ωB97M-V_chemical_potential_less_that_with_no_outer_waters_kJ_per_mol": -11.7}], "the_first_cluster's_B3LYP-D4_atoms_Å": "Ba 0.000 0.000 0.000; O 0.551 -0.084 2.750; C 1.657 0.283 3.233; O 2.123 1.452 3.182; C 2.516 -0.781 3.936; O 3.418 -0.156 4.836; C 3.291 -1.703 2.943; O 3.733 -2.879 3.600; C 2.507 -2.007 1.651; O 2.472 -1.107 0.780; O 1.935 -3.138 1.541; H 1.842 -1.424 4.521; H 4.195 -1.157 2.638; O -2.377 0.586 1.398; O 1.774 2.177 0.480; O -2.290 -0.946 -1.500; O 0.057 -2.808 -0.370; O -1.240 2.384 -1.414; O 0.482 0.800 -2.532; H 3.570 0.742 4.487; H 2.962 -3.391 3.908; H -3.101 0.942 0.863; H -2.727 -0.267 1.772; H 2.002 2.063 1.427; H 1.216 2.985 0.452; H -2.932 -0.215 -1.631; H -1.875 -1.061 -2.392; H -0.815 -3.195 -0.146; H 0.715 -3.099 0.312; H -2.136 2.128 -1.720; H -0.580 1.901 -2.012; H 1.290 1.151 -2.931; O -0.250 4.100 0.397; H -0.155 4.996 0.042; H -0.707 3.568 -0.305; O 1.060 -4.162 3.881; H 1.310 -3.934 2.953; H 0.895 -5.117 3.883; O -3.105 -1.856 2.359; H -2.311 -2.051 2.916; H -2.999 -2.407 1.551; O -0.018 3.387 3.152; H 0.703 2.724 3.143; H -0.135 3.637 2.214; O -2.676 -3.183 -0.052; H -2.687 -2.404 -0.666; H -3.264 -3.846 -0.442; O -0.874 -2.112 3.914; H -0.313 -1.412 3.500; H -0.297 -2.905 3.946; O -3.033 0.349 -4.802; H -3.687 -0.258 -5.181; H -2.271 -0.223 -4.538; O 5.524 -1.920 5.550; H 4.951 -1.131 5.487; H 5.068 -2.509 4.915; O -3.674 1.311 -2.327; H -3.558 1.027 -3.269; H -4.590 1.616 -2.243; O 0.542 -3.263 -3.034; H 0.391 -3.162 -2.061; H 0.174 -4.130 -3.257; O 3.443 -5.490 1.322; H 3.113 -5.889 0.503; H 2.937 -4.654 1.408; O -0.846 -0.973 -3.833; H -0.382 -1.829 -3.696; H -0.252 -0.263 -3.388"}], "run_times": ["a search by a learned potential (OrbMol-v2, with a cheap continuum), with single points and forces by B3LYP-D4 in C-PCM water in PySCF, 2 runs (38 to 42 atoms): 1,330 to 1,453 s each on 16 vCPUs (AMD EPYC, Intel Xeon).", "relaxation of the likeliest forms by B3LYP-D4 in C-PCM water, in PySCF, 2 runs (38 to 42 atoms): 2,106 to 2,278 s each on 16 vCPUs (AMD EPYC).", "a search by a learned potential (OrbMol-v2, with a cheap continuum), with single points by B3LYP-D4 in C-PCM water in PySCF (3 atoms): 18 s on 8 vCPUs (AMD EPYC).", "relaxation of the likeliest forms by B3LYP-D4 in C-PCM water, in PySCF (3 atoms): 17 s on 4 vCPUs (AMD EPYC).", "vibrations by B3LYP-D4 in C-PCM water, in PySCF (3 atoms): 5 s on 4 vCPUs (AMD EPYC).", "def2-TZVPD single points in PySCF, in four functionals in SMD water, and in ωB97M-V also in C-PCM and a vacuum (3 atoms): 11 s on 4 vCPUs (AMD EPYC).", "def2-TZVPD single points in PySCF, in four functionals in SMD water, and in ωB97M-V also in C-PCM and a vacuum (42 atoms): 1,203 s on 16 vCPUs (AMD EPYC).", "def2-TZVPD single points in PySCF, in four functionals in SMD water, and in ωB97M-V also in C-PCM and a vacuum, 7 runs (26 to 36 atoms): 569 to 1,381 s each on 8 vCPUs (AMD EPYC).", "vibrations by B3LYP-D4 in C-PCM water, in PySCF, 2 runs (29 to 30 atoms): 1,296 to 1,540 s each on 16 vCPUs (AMD EPYC).", "vibrations by B3LYP-D4 in C-PCM water, in PySCF, 4 runs (32 to 36 atoms): 937 to 2,044 s each on 32 vCPUs (AMD EPYC, Intel Xeon).", "a search of outer waters by a learned potential (OrbMol-v2, with a cheap continuum), 5 runs (66 to 72 atoms): 1,596 to 2,167 s each on 32 vCPUs (AMD EPYC).", "relaxation with outer waters by B3LYP-D4 in C-PCM water, in PySCF, 5 runs (66 to 72 atoms): 1,458 to 3,253 s each on 32 vCPUs (AMD EPYC, Intel Xeon).", "def2-TZVPD single points in PySCF, in three functionals in SMD water, 4 runs (68 to 72 atoms): 1,097 to 1,699 s each on 60 vCPUs (AMD EPYC, Intel Xeon).", "def2-TZVPD single points in PySCF, in three functionals in SMD water (66 atoms): 2,245 s on 32 vCPUs (AMD EPYC).", "vibrations with outer waters by B3LYP-D4 in C-PCM water, in PySCF, 19 runs (66 to 72 atoms): 2,465 to 7,798 s each on 32 vCPUs (AMD EPYC).", "a search for forms with more bound waters by a learned potential (OrbMol-v2, with a cheap continuum), with single points by B3LYP-D4 in C-PCM water in PySCF (35 atoms): 155 s on 8 vCPUs (AMD EPYC).", "vibrations with outer waters in PySCF, with no result as it passed its time limit: 10,804 s on 32 vCPUs (AMD EPYC).", "vibrations with outer waters by B3LYP-D4 in C-PCM water, in PySCF (68 atoms): 4,731 s on 60 vCPUs (AMD EPYC)."]}